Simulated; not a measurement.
{"formula": "K2Mg3F8", "space_group": "C2/m", "property": "electric field gradients and quadrupole couplings", "method": {"name": "r²SCAN", "program": "dft", "known_error": "In our tests on 74 crystals, 83 quadrupole couplings of various elements lay typically 10% from the measured ones, and within 25% four times in five, though small ones can be far off."}, "notes": ["The gradients are for atoms at rest. Vzz is the tensor's principal value of largest size. A coupling is the size of eQVzz/h, for the isotope's tabulated quadrupole moment Q (Stone, IAEA, INDC(NDS)-0833, 2021). A site's number counts its element's sites in the structure's order.", "The remaining notes are on the crystal's structure and ground state.", "The gap of a halide in r²SCAN is typically 25 to 35% too narrow, by our tests."], "caution": "Some of these results are doubtful; see the notes after them.", "structure": {"cell": {"a": 12.355, "b": 6.202, "c": 5.255, "beta": 108.95}, "sites": [["K", "4i", 0.2746, 0, 0.8317], ["Mg", "2a", 0, 0, 0], ["Mg", "4h", 0, 0.2596, 0.5], ["F", "4i", 0.0874, 0, 0.4004], ["F", "4i", 0.4013, 0, 0.5335], ["F", "8j", 0.0896, 0.2177, 0.882]], "relaxed_in": "r²SCAN", "starting_structure": "a calculated one from the Alexandria database"}, "values": {"sites": {"K": {"Vzz_1e21_V_per_m2": -2.83, "asymmetry": 0.38, "isotope": "39K", "quadrupole_coupling_size_MHz": 4.13, "highest_NQR_line_MHz": 2.11}, "Mg1": {"Vzz_1e21_V_per_m2": 1.48, "asymmetry": 0.62, "Vzz_axis": "at 78° to its shortest bond (to F)", "isotope": "25Mg", "quadrupole_coupling_size_MHz": 7.11, "highest_NQR_line_MHz": 2.01}, "Mg2": {"Vzz_1e21_V_per_m2": 1.13, "asymmetry": 0.54, "Vzz_axis": "at 50° to its shortest bond (to F)", "isotope": "25Mg", "quadrupole_coupling_size_MHz": 5.45, "highest_NQR_line_MHz": 1.56}, "F1": {"Vzz_1e21_V_per_m2": -2.22, "asymmetry": 0.51}, "F2": {"Vzz_1e21_V_per_m2": 3.19, "asymmetry": 0.87}, "F3": {"Vzz_1e21_V_per_m2": -3.11, "asymmetry": 0.75}}}, "ground_state": {"method": "r²SCAN", "program": "dft", "energy_above_hull_meV_per_atom": 73, "magnetic_order": "none"}, "notes_on_the_results": {"notes": ["Where the asymmetry is near 1, Vzz's sign and axis say little."]}, "run_times": {"this_property": ["r²SCAN single point with electric field gradients (13 atoms, 192 k-points): 19 s on 4 vCPUs (Intel Xeon)."]}}